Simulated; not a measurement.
{"formula": "CaRh2In9", "space_group": "P6/mmm", "property": "optical response and colour of a metal", "method": {"name": "r²SCAN", "program": "dft", "known_error": "In our tests on 21 metals, its reflectance near 633 nm missed the measured one by 4 percentage points in the median, but by 19 to 28 in copper, TiN and AuAl₂, and in an earlier test by 38 in VN."}, "notes": ["The spectrum is that of independent particles, without local fields or spin–orbit coupling. The free electrons' damping isn't calculated, but taken as 0.1 eV. The transitions between bands are smeared by 0.1 eV, and their lifetimes, which would smooth peaks and dips, are left out.", "A reflectance is a flat surface's at normal incidence, and the colour is that of its mirror reflection in daylight. They and ε are means over polarisations. The film is free-standing and has that mean ε, and the sunlight is AM1.5G. The sphere is far smaller than the wavelength, and a value for a range is a mean over photon energy.", "The lowest plasmon is taken as the first energy at which ε₁ rises through zero with an ε₂ under 2, or under 5 if that zero is sharp. The strongest peak of energy loss can lie far higher. Over 8 eV ε₁ often grazes zero, so the plasmon can be many eV wide, and another zero could have counted. Its energy hasn't been tested against measurement."], "structure": {"cell": {"a": 8.914, "c": 4.155}, "sites": [["Ca", "1a", 0, 0, 0], ["Rh", "2c", "1/3", "2/3", 0], ["In", "3f", 0.5, 0, 0], ["In", "6m", 0.203, 0.406, 0.5]], "relaxed_in": "r²SCAN", "starting_structure": "a guess, made by putting other elements into a structure that learned potentials had estimated from like compounds, and scaling its cell"}, "values": {"unscreened_plasma_energy_of_free_electrons_eV": 3.51, "least_unscreened_plasma_energy_over_polarisations_eV": 3.33, "polarisation_of_plasmon_and_onset": "along c", "lowest_plasmon_eV": 12.24, "interband_onset_eV": null, "reflectance_percent": {"450 nm": 63, "550 nm": 66, "633 nm": 66, "650 nm": 66}, "permittivity_at_633_nm": {"ε1": -9.2, "ε2": 32}, "interband_ε2": {"0.5 eV": 29, "0.75 eV": 35, "1 eV": 36, "1.25 eV": 46, "1.5 eV": 54, "2 eV": 30, "3 eV": 14, "5 eV": 5.2}, "plasmonic_quality_−ε1/ε2_at_633_nm": 0.29, "colour_CIELAB": {"L*": 85, "a*": -1, "b*": 2, "C*": 2}, "sunlight_absorbed_by_an_opaque_piece_percent": 36, "daylight_through_a_10_nm_film_percent": 15, "width_of_hyperbolic_range_eV": 0.0, "absorption_of_a_small_sphere_in_water_um2_per_um3": {"400 to 700 nm": 12, "700 to 1350 nm": 2.8}, "mean_interband_ε2_from_800_to_2500_nm": 41}, "ground_state": {"method": "r²SCAN", "program": "dft", "energy_above_hull_meV_per_atom": 54, "magnetic_order": "none"}, "notes_on_the_results": {"notes": ["The free electrons' plasma energy is 3.51 eV (3.3 across c and 3.8 along c). The plasmon is given for light polarised along c, where the crystal conducts best. That polarisation's ε₁ first rises through zero at 0.61 eV, but with an ε₂ of 26 that is too damped to count as a plasmon. The lowest zero that is sharp, or has little loss, is the plasmon at 12.24 eV.", "Up to 8 eV, the mean ε₂ of the transitions between bands has a local peak of 56 at 1.4 eV. For light polarised along c, the ε₂ of the transitions between bands is already over 1 at 0.3 eV, the lowest energy that is looked at, so no onset is given. A clear window, in which it stays under 1 just above the plasmon, is looked for only where the plasmon lies under 5 eV.", "At 633 nm, by axis, ε is −14 + 34i across c and −0.57 + 27i along c. Depending on the polarisation, it reflects 69% across c and 59% along c, a contrast of 10 points.", "The absorption of a small sphere of it in water has no strong, clear peak between 0.5 and 5 eV, but rises to 88 μm² per μm³ by 5 eV. The sphere's plasmon needs ε₁ near −3.5 and a small ε₂.", "From 1.72 eV to 1.92 eV, ε₁ is negative for one polarisation and positive for another, and that is the widest of several such stretches. But to count as hyperbolic it has to be larger in size than ε₂ in both, and no such range is 0.05 eV wide. Within that stretch it comes nearest at 1.80 eV, where ε is −11 + 42i across c and 1.7 + 28i along c."]}, "run_times": {"this_property": ["r²SCAN single point with independent-particle optics (12 atoms, 275 k-points, 177 bands, k·p interpolation between the k-points): 2.0 min on 4 vCPUs (AMD EPYC)."]}}